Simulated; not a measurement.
{"formula": "LaSc2Ga", "space_group": "P4/mmm", "property": "a calculation that gave no result", "of": {"calculation": "the spins' linear response", "settings": {"transition": "Néel", "functional": "r2SCAN"}}, "method": {"name": "the spins' linear response, for the crystal as relaxed in r²SCAN", "program": "dft"}, "caution": "The crystal's structure or ground state is in some doubt; see the notes after the results.", "structure": {"cell": {"a": 3.402, "c": 8.431}, "sites": [["La", "1a", 0, 0, 0], ["Sc", "2h", 0.5, 0.5, 0.3039], ["Ga", "1b", 0, 0, 0.5]], "relaxed_in": "r²SCAN", "starting_structure": "a calculated one from the Alexandria database"}, "ground_state": {"method": "r²SCAN", "program": "dft", "energy_above_hull_meV_per_atom": 106, "magnetic_order": "antiferromagnetic", "kind_of_order_is_decided_in_this_method": false}, "notes_on_the_results": {"notes": ["The calculation in r²SCAN gave no ordering temperature. The response couldn't be completed, as happens where a moment dies on the finer mesh or the state is unstable, so there are no values.", "The remaining notes are on the crystal's structure and ground state.", "The magnetic order is undecided, since the lowest states are too close to rank with confidence. DFT often gives a metal weak moments that the real one lacks, so this one's may not be real."]}, "run_times": {"this_calculation": ["r²SCAN single point (8 atoms, 72 k-points, spin-polarised, light settings): 13 s on 4 vCPUs (Intel Xeon).", "r²SCAN single point with exchange couplings, stopped by an error (8 atoms, 675 k-points, spin-polarised): 63 s on 16 vCPUs (Intel Xeon).", "Together these used 18 vCPU-minutes."]}}